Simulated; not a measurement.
{"material": "amorphous Be₀.₆Nb₀.₄O₁.₆ on GaN", "family": "amorphous insulators on GaN and silicon carbide", "design": {"channel": "GaN", "host": "Be", "guest": "Nb", "share": 0.4, "nitrogen": 0}, "what": "one periodic stack of amorphous Be₀.₆Nb₀.₄O₁.₆ and GaN(0001), with two interfaces", "formula": "Be30Ga120Nb20H18N120O89", "method": "Quenched from the melt with the learned potential PET-MAD, and partly relaxed in r²SCAN with the channel's inner planes held. The barriers use this stack's line-up, HSE06 edges for the channel, and dielectric-dependent PBE0 edges for the vibrating glass. The channel is two mirrored halves, whose backs are capped with hydrogen and face each other across a gap.", "check_against_measurements": {"summary": "Barriers for holes were compared with 18 photoemission values from three groups, mostly of simple oxides on GaN. A change of insulator within one group's values was 0.63 eV off, against 1.03 eV for predicting no change, but among the metal oxides alone it was hardly better than predicting no change. Barriers for electrons failed the same check (1.6 eV off, no better than no change), and oxynitrides, the interface's own dipole and the other properties are unchecked.", "properties": {"barrier for holes": {"bar": "missed, with an error in a change of 0.63 eV, where 0.5 was allowed and predicting no change gives 1.03", "least_change_taken_as_resolved": "0.65 eV"}}, "failed": {"barrier for electrons": "an error in a change of 1.63 eV, against a bar of 0.50 and 1.60 for predicting no change"}}, "known_limit": "Against 12 measured cases on GaN and SiC, ten of this method's conduction edges were within about 0.8 eV, as often high as low. MgO's was about 3 eV too low, and that of an oxide of Al and Ti 1.5 eV too high. So a change in the barrier for electrons between insulators was no better than predicting none.", "caveats": ["By our own rule, a cell is partly crystallised if its cations' strongest Bragg peak is over half a perfect crystal's. Glassy ones have 0.15 to 0.4 of it, and some lie between.", "The hybrid's gaps of these glasses can miss those of real films by about 2 eV either way. Silica's is 9.9 eV against a measured 8.9 (Afanas'ev and Stesmans, 2000), and MgO's barriers on GaN are 2.3 eV for holes and 0.1 for electrons, against a measured 1.2 and 2.8 (Supardan and colleagues, 2019)."], "quench_ps": 14.4, "partly_crystallised": false, "strongest_bragg_peak_of_the_cations": 0.164, "barriers_ev": {"electrons": 1.297, "holes": 1.438}, "r2scan_gap_at_one_k_point_ev": 2.377, "largest_force_left_ev_angstrom": 0.092, "structure_from_learned_potential": {"lattice_angstrom": [[9.567, 5.524, 0.0], [-9.567, 5.524, 0.0], [0.0, 0.0, 47.077]], "sites_fractional": [["Ga", 0.9981, 0.4986, 0.5957], ["Ga", 0.1687, 0.8327, 0.5929], ["Ga", 0.0072, 0.0006, 0.5968], ["Ga", 0.1665, 0.3435, 0.5962], ["Ga", 0.3342, 0.6668, 0.5956], ["Ga", 0.3373, 0.168, 0.596], ["Ga", 0.4937, 0.4932, 0.596], ["Ga", 0.6712, 0.8368, 0.5951], ["Ga", 0.4978, 0.997, 0.5951], ["Ga", 0.6658, 0.3255, 0.5942], ["Ga", 0.8377, 0.6657, 0.598], ["Ga", 0.8363, 0.1648, 0.5941], ["N", 0.166, 0.6632, 0.5816], ["N", 0.335, 0.0019, 0.5812], ["N", 0.171, 0.1742, 0.5842], ["N", 0.3353, 0.5041, 0.5812], ["N", 0.5006, 0.8315, 0.5818], ["N", 0.5024, 0.3309, 0.5816], ["N", 0.6676, 0.6636, 0.5849], ["N", 0.842, 0.0002, 0.5819], ["N", 0.6662, 0.159, 0.5812], ["N", 0.8307, 0.4971, 0.583], ["N", 0.9993, 0.8315, 0.5814], ["N", 0.9995, 0.3352, 0.5811], ["Ga", 0.1667, 0.6656, 0.5405], ["Ga", 0.334, 0.0007, 0.5403], ["Ga", 0.1671, 0.1679, 0.5418], ["Ga", 0.3335, 0.5007, 0.5405], ["Ga", 0.4997, 0.8328, 0.5407], ["Ga", 0.5, 0.3328, 0.5406], ["Ga", 0.667, 0.6659, 0.5419], ["Ga", 0.8351, 0.0001, 0.5407], ["Ga", 0.6665, 0.1652, 0.5403], ["Ga", 0.8334, 0.5002, 0.5412], ["Ga", 0.9992, 0.8331, 0.5406], ["Ga", 0.0005, 0.3341, 0.5404], ["N", 0.0, 0.5, 0.5272], ["N", 0.1667, 0.8333, 0.5272], ["N", 0.0, 0.0, 0.5272], ["N", 0.1667, 0.3333, 0.5272], ["N", 0.3333, 0.6667, 0.5272], ["N", 0.3333, 0.1667, 0.5272], ["N", 0.5, 0.5, 0.5272], ["N", 0.6667, 0.8333, 0.5272], ["N", 0.5, 0.0, 0.5272], ["N", 0.6667, 0.3333, 0.5272], ["N", 0.8333, 0.6667, 0.5272], ["N", 0.8333, 0.1667, 0.5272], ["Ga", 0.0, 0.5, 0.4857], ["Ga", 0.1667, 0.8333, 0.4857], ["Ga", 0.0, 0.0, 0.4857], ["Ga", 0.1667, 0.3333, 0.4857], ["Ga", 0.3333, 0.6667, 0.4857], ["Ga", 0.3333, 0.1667, 0.4857], ["Ga", 0.5, 0.5, 0.4857], ["Ga", 0.6667, 0.8333, 0.4857], ["Ga", 0.5, 0.0, 0.4857], ["Ga", 0.6667, 0.3333, 0.4857], ["Ga", 0.8333, 0.6667, 0.4857], ["Ga", 0.8333, 0.1667, 0.4857], ["N", 0.1667, 0.6667, 0.4721], ["N", 0.3333, 1.0, 0.4721], ["N", 0.1667, 0.1667, 0.4721], ["N", 0.3333, 0.5, 0.4721], ["N", 0.5, 0.8333, 0.4721], ["N", 0.5, 0.3333, 0.4721], ["N", 0.6667, 0.6667, 0.4721], ["N", 0.8333, 1.0, 0.4721], ["N", 0.6667, 0.1667, 0.4721], ["N", 0.8333, 0.5, 0.4721], ["N", 0.0, 0.8333, 0.4721], ["N", 1.0, 0.3333, 0.4721], ["Ga", 0.1667, 0.6667, 0.4305], ["Ga", 0.3333, 1.0, 0.4305], ["Ga", 0.1667, 0.1667, 0.4305], ["Ga", 0.3333, 0.5, 0.4305], ["Ga", 0.5, 0.8333, 0.4305], ["Ga", 0.5, 0.3333, 0.4305], ["Ga", 0.6667, 0.6667, 0.4305], ["Ga", 0.8333, 1.0, 0.4305], ["Ga", 0.6667, 0.1667, 0.4305], ["Ga", 0.8333, 0.5, 0.4305], ["Ga", 0.0, 0.8333, 0.4305], ["Ga", 1.0, 0.3333, 0.4305], ["N", 0.0, 0.5, 0.4169], ["N", 0.1667, 0.8333, 0.4169], ["N", 0.0, 0.0, 0.4169], ["N", 0.1667, 0.3333, 0.4169], ["N", 0.3333, 0.6667, 0.4169], ["N", 0.3333, 0.1667, 0.4169], ["N", 0.5, 0.5, 0.4169], ["N", 0.6667, 0.8333, 0.4169], ["N", 0.5, 0.0, 0.4169], ["N", 0.6667, 0.3333, 0.4169], ["N", 0.8333, 0.6667, 0.4169], ["N", 0.8333, 0.1667, 0.4169], ["Ga", 0.0, 0.5, 0.3753], ["Ga", 0.1667, 0.8333, 0.3753], ["Ga", 0.0, 0.0, 0.3753], ["Ga", 0.1667, 0.3333, 0.3753], ["Ga", 0.3333, 0.6667, 0.3753], ["Ga", 0.3333, 0.1667, 0.3753], ["Ga", 0.5, 0.5, 0.3753], ["Ga", 0.6667, 0.8333, 0.3753], ["Ga", 0.5, 0.0, 0.3753], ["Ga", 0.6667, 0.3333, 0.3753], ["Ga", 0.8333, 0.6667, 0.3753], ["Ga", 0.8333, 0.1667, 0.3753], ["N", 0.1667, 0.6667, 0.3617], ["N", 0.3333, 1.0, 0.3617], ["N", 0.1667, 0.1667, 0.3617], ["N", 0.3333, 0.5, 0.3617], ["N", 0.5, 0.8333, 0.3617], ["N", 0.5, 0.3333, 0.3617], ["N", 0.6667, 0.6667, 0.3617], ["N", 0.8333, 1.0, 0.3617], ["N", 0.6667, 0.1667, 0.3617], ["N", 0.8333, 0.5, 0.3617], ["N", 0.0, 0.8333, 0.3617], ["N", 1.0, 0.3333, 0.3617], ["H", 0.3333, 1.0, 0.3401], ["H", 0.1667, 0.1667, 0.3401], ["H", 0.3333, 0.5, 0.3401], ["H", 0.5, 0.8333, 0.3401], ["H", 0.6667, 0.6667, 0.3401], ["H", 0.6667, 0.1667, 0.3401], ["H", 0.8333, 0.5, 0.3401], ["H", 0.0, 0.8333, 0.3401], ["H", 1.0, 0.3333, 0.3401], ["Ga", 0.0031, 0.5039, 0.0029], ["Ga", 0.1687, 0.8343, 0.9997], ["Ga", 0.999, 0.9992, 0.0006], ["Ga", 0.1695, 0.3368, 0.0045], ["Ga", 0.3392, 0.6665, 0.0018], ["Ga", 0.3289, 0.1637, 0.0006], ["Ga", 0.4985, 0.4973, 0.9989], ["Ga", 0.6686, 0.8326, 0.0016], ["Ga", 0.4916, 0.9919, 0.9973], ["Ga", 0.6643, 0.3344, 0.9983], ["Ga", 0.8378, 0.6683, 0.9997], ["Ga", 0.8371, 0.17, 0.9991], ["N", 0.1719, 0.6691, 0.0142], ["N", 0.3333, 0.9997, 0.0137], ["N", 0.1639, 0.1663, 0.0144], ["N", 0.3386, 0.5016, 0.0157], ["N", 0.5043, 0.8363, 0.0141], ["N", 0.4973, 0.3301, 0.0131], ["N", 0.6676, 0.6624, 0.0132], ["N", 0.8346, 0.0041, 0.0136], ["N", 0.6637, 0.1641, 0.01], ["N", 0.832, 0.4984, 0.0134], ["N", 0.0023, 0.8345, 0.0142], ["N", 0.9989, 0.3349, 0.015], ["Ga", 0.168, 0.6678, 0.0555], ["Ga", 0.3336, 0.9997, 0.0549], ["Ga", 0.1664, 0.1658, 0.0557], ["Ga", 0.3352, 0.501, 0.0561], ["Ga", 0.5009, 0.8345, 0.0552], ["Ga", 0.4996, 0.3331, 0.0547], ["Ga", 0.6666, 0.6654, 0.0548], ["Ga", 0.8339, 0.0011, 0.0551], ["Ga", 0.6657, 0.1659, 0.0536], ["Ga", 0.8324, 0.4997, 0.055], ["Ga", 0.0005, 0.8333, 0.0552], ["Ga", 0.9992, 0.3331, 0.056], ["N", 0.0, 0.5, 0.0688], ["N", 0.1667, 0.8333, 0.0688], ["N", 0.0, 0.0, 0.0688], ["N", 0.1667, 0.3333, 0.0688], ["N", 0.3333, 0.6667, 0.0688], ["N", 0.3333, 0.1667, 0.0688], ["N", 0.5, 0.5, 0.0688], ["N", 0.6667, 0.8333, 0.0688], ["N", 0.5, 0.0, 0.0688], ["N", 0.6667, 0.3333, 0.0688], ["N", 0.8333, 0.6667, 0.0688], ["N", 0.8333, 0.1667, 0.0688], ["Ga", 0.0, 0.5, 0.1103], ["Ga", 0.1667, 0.8333, 0.1103], ["Ga", 0.0, 0.0, 0.1103], ["Ga", 0.1667, 0.3333, 0.1103], ["Ga", 0.3333, 0.6667, 0.1103], ["Ga", 0.3333, 0.1667, 0.1103], ["Ga", 0.5, 0.5, 0.1103], ["Ga", 0.6667, 0.8333, 0.1103], ["Ga", 0.5, 0.0, 0.1103], ["Ga", 0.6667, 0.3333, 0.1103], ["Ga", 0.8333, 0.6667, 0.1103], ["Ga", 0.8333, 0.1667, 0.1103], ["N", 0.1667, 0.6667, 0.1239], ["N", 0.3333, 1.0, 0.1239], ["N", 0.1667, 0.1667, 0.1239], ["N", 0.3333, 0.5, 0.1239], ["N", 0.5, 0.8333, 0.1239], ["N", 0.5, 0.3333, 0.1239], ["N", 0.6667, 0.6667, 0.1239], ["N", 0.8333, 1.0, 0.1239], ["N", 0.6667, 0.1667, 0.1239], ["N", 0.8333, 0.5, 0.1239], ["N", 0.0, 0.8333, 0.1239], ["N", 1.0, 0.3333, 0.1239], ["Ga", 0.1667, 0.6667, 0.1655], ["Ga", 0.3333, 1.0, 0.1655], ["Ga", 0.1667, 0.1667, 0.1655], ["Ga", 0.3333, 0.5, 0.1655], ["Ga", 0.5, 0.8333, 0.1655], ["Ga", 0.5, 0.3333, 0.1655], ["Ga", 0.6667, 0.6667, 0.1655], ["Ga", 0.8333, 1.0, 0.1655], ["Ga", 0.6667, 0.1667, 0.1655], ["Ga", 0.8333, 0.5, 0.1655], ["Ga", 0.0, 0.8333, 0.1655], ["Ga", 1.0, 0.3333, 0.1655], ["N", 0.0, 0.5, 0.1791], ["N", 0.1667, 0.8333, 0.1791], ["N", 0.0, 0.0, 0.1791], ["N", 0.1667, 0.3333, 0.1791], ["N", 0.3333, 0.6667, 0.1791], ["N", 0.3333, 0.1667, 0.1791], ["N", 0.5, 0.5, 0.1791], ["N", 0.6667, 0.8333, 0.1791], ["N", 0.5, 0.0, 0.1791], ["N", 0.6667, 0.3333, 0.1791], ["N", 0.8333, 0.6667, 0.1791], ["N", 0.8333, 0.1667, 0.1791], ["Ga", 0.0, 0.5, 0.2207], ["Ga", 0.1667, 0.8333, 0.2207], ["Ga", 0.0, 0.0, 0.2207], ["Ga", 0.1667, 0.3333, 0.2207], ["Ga", 0.3333, 0.6667, 0.2207], ["Ga", 0.3333, 0.1667, 0.2207], ["Ga", 0.5, 0.5, 0.2207], ["Ga", 0.6667, 0.8333, 0.2207], ["Ga", 0.5, 0.0, 0.2207], ["Ga", 0.6667, 0.3333, 0.2207], ["Ga", 0.8333, 0.6667, 0.2207], ["Ga", 0.8333, 0.1667, 0.2207], ["N", 0.1667, 0.6667, 0.2343], ["N", 0.3333, 1.0, 0.2343], ["N", 0.1667, 0.1667, 0.2343], ["N", 0.3333, 0.5, 0.2343], ["N", 0.5, 0.8333, 0.2343], ["N", 0.5, 0.3333, 0.2343], ["N", 0.6667, 0.6667, 0.2343], ["N", 0.8333, 1.0, 0.2343], ["N", 0.6667, 0.1667, 0.2343], ["N", 0.8333, 0.5, 0.2343], ["N", 0.0, 0.8333, 0.2343], ["N", 1.0, 0.3333, 0.2343], ["H", 0.3333, 1.0, 0.2559], ["H", 0.1667, 0.1667, 0.2559], ["H", 0.3333, 0.5, 0.2559], ["H", 0.5, 0.8333, 0.2559], ["H", 0.6667, 0.6667, 0.2559], ["H", 0.6667, 0.1667, 0.2559], ["H", 0.8333, 0.5, 0.2559], ["H", 0.0, 0.8333, 0.2559], ["H", 1.0, 0.3333, 0.2559], ["O", 0.6399, 0.6403, 0.6578], ["Nb", 0.1515, 0.6972, 0.7065], ["O", 0.3945, 0.471, 0.7533], ["O", 0.5479, 0.8281, 0.6733], ["O", 0.7822, 0.9284, 0.91], ["O", 0.3337, 0.7884, 0.9187], ["Be", 0.5691, 0.055, 0.7033], ["Be", 0.4685, 0.8304, 0.7388], ["O", 0.1734, 0.559, 0.6793], ["Be", 0.0384, 0.8325, 0.6394], ["O", 0.3368, 0.9008, 0.8529], ["O", 0.4065, 0.2976, 0.9154], ["O", 0.3453, 0.1358, 0.6358], ["O", 0.4706, 0.962, 0.6345], ["O", 0.0137, 0.5181, 0.9622], ["O", 0.1525, 0.9266, 0.8228], ["O", 0.7518, 0.5973, 0.706], ["O", 0.001, 0.6697, 0.6854], ["O", 0.2002, 0.4724, 0.7895], ["O", 0.8152, 0.8397, 0.7393], ["O", 0.8422, 0.4474, 0.7298], ["O", 0.1596, 0.1793, 0.8087], ["O", 0.0, 0.5002, 0.6359], ["Be", 0.8548, 0.9237, 0.7109], ["O", 0.6302, 0.7283, 0.8124], ["O", 0.3019, 0.2114, 0.728], ["Be", 0.4073, 0.7906, 0.9474], ["O", 0.4796, 0.3209, 0.7836], ["Nb", 0.7624, 0.9168, 0.8064], ["Be", 0.3067, 0.8316, 0.6443], ["O", 0.7009, 0.8302, 0.9636], ["O", 0.6698, 0.1441, 0.6777], ["O", 0.261, 0.4739, 0.9209], ["O", 0.3886, 0.4704, 0.8236], ["O", 0.9926, 0.4019, 0.907], ["O", 0.0187, 0.3563, 0.8283], ["O", 0.4306, 0.0573, 0.8073], ["Be", 0.7235, 0.4453, 0.8678], ["O", 0.0256, 0.6628, 0.9169], ["O", 0.2062, 0.6164, 0.8714], ["Nb", 0.8108, 0.8057, 0.9371], ["Be", 0.5117, 0.4599, 0.7704], ["O", 0.3836, 0.4977, 0.676], ["Be", 0.0753, 0.8183, 0.9005], ["O", 0.7181, 0.312, 0.8178], ["O", 0.4546, 0.4957, 0.8788], ["O", 0.0213, 0.6348, 0.8196], ["Be", 0.749, 0.6883, 0.6813], ["O", 0.4268, 0.4229, 0.6311], ["Be", 0.5179, 0.4881, 0.6593], ["O", 0.5246, 0.3552, 0.674], ["O", 0.8626, 0.19, 0.6322], ["Be", 0.013, 0.6748, 0.9502], ["O", 0.8018, 0.8458, 0.6832], ["Be", 0.2922, 0.9571, 0.6956], ["O", 0.1543, 0.8101, 0.9608], ["Be", 0.3073, 0.9682, 0.8267], ["O", 0.652, 0.2737, 0.6321], ["Nb", 0.51, 0.1988, 0.6602], ["O", 0.5671, 0.9588, 0.8882], ["Be", 0.8139, 0.3148, 0.7486], ["O", 0.4321, 0.9305, 0.9604], ["Nb", 0.3818, 0.8094, 0.8787], ["O", 0.6659, 0.5694, 0.7693], ["Be", 0.1923, 0.0838, 0.651], ["O", 0.4648, 0.4765, 0.96], ["O", 0.8894, 0.22, 0.9601], ["O", 0.0536, 0.9804, 0.6339], ["O", 0.8702, 0.4616, 0.8605], ["O", 0.4936, 0.7402, 0.862], ["Be", 0.09, 0.0121, 0.81], ["O", 0.6532, 0.2022, 0.7606], ["Nb", 0.1459, 0.0438, 0.9345], ["Be", 0.1497, 0.5233, 0.6453], ["O", 0.7126, 0.9984, 0.7792], ["O", 0.0539, 0.7531, 0.8692], ["O", 0.1534, 0.3253, 0.7276], ["Nb", 0.8459, 0.2863, 0.6626], ["Nb", 0.3765, 0.6596, 0.6781], ["O", 0.4465, 0.0803, 0.6944], ["Be", 0.6819, 0.8034, 0.6599], ["O", 0.6829, 0.888, 0.6322], ["O", 0.226, 0.8672, 0.7235], ["Nb", 0.03, 0.5683, 0.8838], ["O", 0.3099, 0.6794, 0.6357], ["Be", 0.9804, 0.2332, 0.7211], ["O", 0.9587, 0.2843, 0.689], ["Be", 0.2863, 0.3331, 0.739], ["Nb", 0.5656, 0.2217, 0.7925], ["Nb", 0.587, 0.4305, 0.9301], ["O", 0.9768, 0.077, 0.7127], ["O", 0.2786, 0.1245, 0.9629], ["O", 0.9876, 0.9798, 0.9612], ["Nb", 0.2806, 0.5642, 0.7569], ["O", 0.9344, 0.9354, 0.8011], ["Nb", 0.1638, 0.1525, 0.7013], ["Be", 0.8166, 0.4982, 0.7015], ["O", 0.6799, 0.416, 0.8989], ["Be", 0.0708, 0.776, 0.8365], ["O", 0.9828, 0.8739, 0.9143], ["O", 0.7782, 0.0053, 0.8429], ["O", 0.4078, 0.742, 0.7673], ["Be", 0.9283, 0.5785, 0.6545], ["O", 0.9131, 0.4243, 0.7768], ["O", 0.1754, 0.831, 0.6319], ["O", 0.6757, 0.6317, 0.9236], ["Be", 0.339, 0.5066, 0.9527], ["O", 0.1757, 0.404, 0.6333], ["O", 0.6486, 0.3639, 0.9597], ["Nb", 0.0345, 0.376, 0.9439], ["O", 0.2302, 0.951, 0.9143], ["O", 0.7178, 0.7422, 0.8663], ["O", 0.971, 0.6869, 0.755], ["Be", 0.5782, 0.923, 0.6465], ["Be", 0.2875, 0.8863, 0.9389], ["O", 0.9016, 0.6861, 0.6356], ["O", 0.2967, 0.8251, 0.6779], ["O", 0.3711, 0.6575, 0.9635], ["Be", 0.9656, 0.5402, 0.7522], ["Nb", 0.5643, 0.5909, 0.8452], ["O", 0.1847, 0.3802, 0.9662], ["O", 0.1331, 0.1825, 0.9147], ["Nb", 0.2907, 0.3594, 0.8969], ["O", 0.3715, 0.698, 0.7177], ["O", 0.5802, 0.9752, 0.7291], ["O", 0.8132, 0.4417, 0.6715], ["Nb", 0.6912, 0.8954, 0.8756], ["O", 0.206, 0.2302, 0.6645], ["O", 0.1213, 0.5739, 0.7403], ["O", 0.1894, 0.3103, 0.8622], ["Be", 0.7062, 0.0804, 0.751], ["Nb", 0.9199, 0.4427, 0.8163], ["O", 0.852, 0.2027, 0.7396], ["O", 0.876, 0.685, 0.9609], ["Nb", 0.8048, 0.6706, 0.744], ["Be", 0.2874, 0.3819, 0.6496], ["O", 0.1864, 0.01, 0.6828], ["Nb", 0.1935, 0.3468, 0.8225], ["O", 0.6507, 0.4884, 0.8447]]}, "structure_after_r2scan": {"lattice_angstrom": [[9.567, 5.524, 0.0], [-9.567, 5.524, 0.0], [0.0, 0.0, 47.077]], "sites_fractional": [["Ga", 0.9987, 0.4989, 0.596], ["Ga", 0.1696, 0.8329, 0.5929], ["Ga", 0.0083, 0.0009, 0.5966], ["Ga", 0.168, 0.3444, 0.5963], ["Ga", 0.3351, 0.6672, 0.5958], ["Ga", 0.3388, 0.168, 0.5958], ["Ga", 0.495, 0.494, 0.5962], ["Ga", 0.672, 0.8376, 0.5951], ["Ga", 0.499, 0.9973, 0.5951], ["Ga", 0.6673, 0.3267, 0.5944], ["Ga", 0.839, 0.6668, 0.5977], ["Ga", 0.8377, 0.1659, 0.5948], ["N", 0.1667, 0.6632, 0.5817], ["N", 0.3361, 0.002, 0.5812], ["N", 0.1727, 0.1749, 0.5842], ["N", 0.3365, 0.5047, 0.5813], ["N", 0.5013, 0.8318, 0.5818], ["N", 0.5037, 0.3318, 0.5819], ["N", 0.6684, 0.6646, 0.5848], ["N", 0.8429, 0.0016, 0.5821], ["N", 0.6677, 0.1602, 0.5815], ["N", 0.832, 0.4978, 0.583], ["N", 0.0009, 0.8324, 0.5812], ["N", 0.0005, 0.3357, 0.5814], ["Ga", 0.1667, 0.6655, 0.5406], ["Ga", 0.3342, 0.0007, 0.5403], ["Ga", 0.1674, 0.1681, 0.5417], ["Ga", 0.3337, 0.501, 0.5406], ["Ga", 0.4996, 0.8328, 0.5407], ["Ga", 0.5003, 0.333, 0.5407], ["Ga", 0.6671, 0.666, 0.5419], ["Ga", 0.8353, 0.0005, 0.5409], ["Ga", 0.6667, 0.1654, 0.5405], ["Ga", 0.8335, 0.5002, 0.5412], ["Ga", 0.9995, 0.8332, 0.5406], ["Ga", 0.0004, 0.334, 0.5406], ["N", 0.0, 0.5, 0.5272], ["N", 0.1667, 0.8333, 0.5272], ["N", 0.0, 0.0, 0.5272], ["N", 0.1667, 0.3333, 0.5272], ["N", 0.3333, 0.6667, 0.5272], ["N", 0.3333, 0.1667, 0.5272], ["N", 0.5, 0.5, 0.5272], ["N", 0.6667, 0.8333, 0.5272], ["N", 0.5, 0.0, 0.5272], ["N", 0.6667, 0.3333, 0.5272], ["N", 0.8333, 0.6667, 0.5272], ["N", 0.8333, 0.1667, 0.5272], ["Ga", 0.0, 0.5, 0.4857], ["Ga", 0.1667, 0.8333, 0.4857], ["Ga", 0.0, 0.0, 0.4857], ["Ga", 0.1667, 0.3333, 0.4857], ["Ga", 0.3333, 0.6667, 0.4857], ["Ga", 0.3333, 0.1667, 0.4857], ["Ga", 0.5, 0.5, 0.4857], ["Ga", 0.6667, 0.8333, 0.4857], ["Ga", 0.5, 0.0, 0.4857], ["Ga", 0.6667, 0.3333, 0.4857], ["Ga", 0.8333, 0.6667, 0.4857], ["Ga", 0.8333, 0.1667, 0.4857], ["N", 0.1667, 0.6667, 0.4721], ["N", 0.3333, 1.0, 0.4721], ["N", 0.1667, 0.1667, 0.4721], ["N", 0.3333, 0.5, 0.4721], ["N", 0.5, 0.8333, 0.4721], ["N", 0.5, 0.3333, 0.4721], ["N", 0.6667, 0.6667, 0.4721], ["N", 0.8333, 1.0, 0.4721], ["N", 0.6667, 0.1667, 0.4721], ["N", 0.8333, 0.5, 0.4721], ["N", 0.0, 0.8333, 0.4721], ["N", 1.0, 0.3333, 0.4721], ["Ga", 0.1667, 0.6667, 0.4305], ["Ga", 0.3333, 1.0, 0.4305], ["Ga", 0.1667, 0.1667, 0.4305], ["Ga", 0.3333, 0.5, 0.4305], ["Ga", 0.5, 0.8333, 0.4305], ["Ga", 0.5, 0.3333, 0.4305], ["Ga", 0.6667, 0.6667, 0.4305], ["Ga", 0.8333, 1.0, 0.4305], ["Ga", 0.6667, 0.1667, 0.4305], ["Ga", 0.8333, 0.5, 0.4305], ["Ga", 0.0, 0.8333, 0.4305], ["Ga", 1.0, 0.3333, 0.4305], ["N", 0.0, 0.5, 0.4169], ["N", 0.1667, 0.8333, 0.4169], ["N", 0.0, 0.0, 0.4169], ["N", 0.1667, 0.3333, 0.4169], ["N", 0.3333, 0.6667, 0.4169], ["N", 0.3333, 0.1667, 0.4169], ["N", 0.5, 0.5, 0.4169], ["N", 0.6667, 0.8333, 0.4169], ["N", 0.5, 0.0, 0.4169], ["N", 0.6667, 0.3333, 0.4169], ["N", 0.8333, 0.6667, 0.4169], ["N", 0.8333, 0.1667, 0.4169], ["Ga", 0.0, 0.5, 0.3753], ["Ga", 0.1667, 0.8333, 0.3753], ["Ga", 0.0, 0.0, 0.3753], ["Ga", 0.1667, 0.3333, 0.3753], ["Ga", 0.3333, 0.6667, 0.3753], ["Ga", 0.3333, 0.1667, 0.3753], ["Ga", 0.5, 0.5, 0.3753], ["Ga", 0.6667, 0.8333, 0.3753], ["Ga", 0.5, 0.0, 0.3753], ["Ga", 0.6667, 0.3333, 0.3753], ["Ga", 0.8333, 0.6667, 0.3753], ["Ga", 0.8333, 0.1667, 0.3753], ["N", 0.1667, 0.6667, 0.3617], ["N", 0.3333, 1.0, 0.3617], ["N", 0.1667, 0.1667, 0.3617], ["N", 0.3333, 0.5, 0.3617], ["N", 0.5, 0.8333, 0.3617], ["N", 0.5, 0.3333, 0.3617], ["N", 0.6667, 0.6667, 0.3617], ["N", 0.8333, 1.0, 0.3617], ["N", 0.6667, 0.1667, 0.3617], ["N", 0.8333, 0.5, 0.3617], ["N", 0.0, 0.8333, 0.3617], ["N", 1.0, 0.3333, 0.3617], ["H", 0.3333, 1.0, 0.3401], ["H", 0.1667, 0.1667, 0.3401], ["H", 0.3333, 0.5, 0.3401], ["H", 0.5, 0.8333, 0.3401], ["H", 0.6667, 0.6667, 0.3401], ["H", 0.6667, 0.1667, 0.3401], ["H", 0.8333, 0.5, 0.3401], ["H", 0.0, 0.8333, 0.3401], ["H", 1.0, 0.3333, 0.3401], ["Ga", 0.9998, 0.5033, 0.0028], ["Ga", 0.1655, 0.8342, 0.9999], ["Ga", 0.9959, 0.9985, 0.001], ["Ga", 0.1655, 0.3361, 0.0045], ["Ga", 0.3354, 0.6663, 0.002], ["Ga", 0.3257, 0.1634, 0.0007], ["Ga", 0.4944, 0.4975, 0.9989], ["Ga", 0.6654, 0.8331, 0.0018], ["Ga", 0.488, 0.9919, 0.9972], ["Ga", 0.6607, 0.3353, 0.9981], ["Ga", 0.8342, 0.6686, 0.9999], ["Ga", 0.834, 0.17, 0.9991], ["N", 0.1683, 0.6686, 0.0143], ["N", 0.3304, 0.9998, 0.0139], ["N", 0.1609, 0.166, 0.0145], ["N", 0.3351, 0.5012, 0.0158], ["N", 0.5009, 0.8362, 0.0141], ["N", 0.4942, 0.3307, 0.0131], ["N", 0.6644, 0.6626, 0.0132], ["N", 0.832, 0.0042, 0.0138], ["N", 0.6608, 0.1648, 0.0099], ["N", 0.829, 0.4985, 0.0133], ["N", 0.9994, 0.8342, 0.0145], ["N", 0.9955, 0.3347, 0.0152], ["Ga", 0.1674, 0.6676, 0.0555], ["Ga", 0.3332, 0.9997, 0.0549], ["Ga", 0.166, 0.1659, 0.0557], ["Ga", 0.3349, 0.5009, 0.0562], ["Ga", 0.5004, 0.8346, 0.0552], ["Ga", 0.4992, 0.3333, 0.0546], ["Ga", 0.6662, 0.6653, 0.0548], ["Ga", 0.8336, 0.0012, 0.0552], ["Ga", 0.6652, 0.166, 0.0535], ["Ga", 0.832, 0.4997, 0.055], ["Ga", 0.0002, 0.8333, 0.0553], ["Ga", 0.9988, 0.3332, 0.056], ["N", 0.0, 0.5, 0.0688], ["N", 0.1667, 0.8333, 0.0688], ["N", 0.0, 0.0, 0.0688], ["N", 0.1667, 0.3333, 0.0688], ["N", 0.3333, 0.6667, 0.0688], ["N", 0.3333, 0.1667, 0.0688], ["N", 0.5, 0.5, 0.0688], ["N", 0.6667, 0.8333, 0.0688], ["N", 0.5, 0.0, 0.0688], ["N", 0.6667, 0.3333, 0.0688], ["N", 0.8333, 0.6667, 0.0688], ["N", 0.8333, 0.1667, 0.0688], ["Ga", 0.0, 0.5, 0.1103], ["Ga", 0.1667, 0.8333, 0.1103], ["Ga", 0.0, 0.0, 0.1103], ["Ga", 0.1667, 0.3333, 0.1103], ["Ga", 0.3333, 0.6667, 0.1103], ["Ga", 0.3333, 0.1667, 0.1103], ["Ga", 0.5, 0.5, 0.1103], ["Ga", 0.6667, 0.8333, 0.1103], ["Ga", 0.5, 0.0, 0.1103], ["Ga", 0.6667, 0.3333, 0.1103], ["Ga", 0.8333, 0.6667, 0.1103], ["Ga", 0.8333, 0.1667, 0.1103], ["N", 0.1667, 0.6667, 0.1239], ["N", 0.3333, 1.0, 0.1239], ["N", 0.1667, 0.1667, 0.1239], ["N", 0.3333, 0.5, 0.1239], ["N", 0.5, 0.8333, 0.1239], ["N", 0.5, 0.3333, 0.1239], ["N", 0.6667, 0.6667, 0.1239], ["N", 0.8333, 1.0, 0.1239], ["N", 0.6667, 0.1667, 0.1239], ["N", 0.8333, 0.5, 0.1239], ["N", 0.0, 0.8333, 0.1239], ["N", 1.0, 0.3333, 0.1239], ["Ga", 0.1667, 0.6667, 0.1655], ["Ga", 0.3333, 1.0, 0.1655], ["Ga", 0.1667, 0.1667, 0.1655], ["Ga", 0.3333, 0.5, 0.1655], ["Ga", 0.5, 0.8333, 0.1655], ["Ga", 0.5, 0.3333, 0.1655], ["Ga", 0.6667, 0.6667, 0.1655], ["Ga", 0.8333, 1.0, 0.1655], ["Ga", 0.6667, 0.1667, 0.1655], ["Ga", 0.8333, 0.5, 0.1655], ["Ga", 0.0, 0.8333, 0.1655], ["Ga", 1.0, 0.3333, 0.1655], ["N", 0.0, 0.5, 0.1791], ["N", 0.1667, 0.8333, 0.1791], ["N", 0.0, 0.0, 0.1791], ["N", 0.1667, 0.3333, 0.1791], ["N", 0.3333, 0.6667, 0.1791], ["N", 0.3333, 0.1667, 0.1791], ["N", 0.5, 0.5, 0.1791], ["N", 0.6667, 0.8333, 0.1791], ["N", 0.5, 0.0, 0.1791], ["N", 0.6667, 0.3333, 0.1791], ["N", 0.8333, 0.6667, 0.1791], ["N", 0.8333, 0.1667, 0.1791], ["Ga", 0.0, 0.5, 0.2207], ["Ga", 0.1667, 0.8333, 0.2207], ["Ga", 0.0, 0.0, 0.2207], ["Ga", 0.1667, 0.3333, 0.2207], ["Ga", 0.3333, 0.6667, 0.2207], ["Ga", 0.3333, 0.1667, 0.2207], ["Ga", 0.5, 0.5, 0.2207], ["Ga", 0.6667, 0.8333, 0.2207], ["Ga", 0.5, 0.0, 0.2207], ["Ga", 0.6667, 0.3333, 0.2207], ["Ga", 0.8333, 0.6667, 0.2207], ["Ga", 0.8333, 0.1667, 0.2207], ["N", 0.1667, 0.6667, 0.2343], ["N", 0.3333, 1.0, 0.2343], ["N", 0.1667, 0.1667, 0.2343], ["N", 0.3333, 0.5, 0.2343], ["N", 0.5, 0.8333, 0.2343], ["N", 0.5, 0.3333, 0.2343], ["N", 0.6667, 0.6667, 0.2343], ["N", 0.8333, 1.0, 0.2343], ["N", 0.6667, 0.1667, 0.2343], ["N", 0.8333, 0.5, 0.2343], ["N", 0.0, 0.8333, 0.2343], ["N", 1.0, 0.3333, 0.2343], ["H", 0.3333, 1.0, 0.2559], ["H", 0.1667, 0.1667, 0.2559], ["H", 0.3333, 0.5, 0.2559], ["H", 0.5, 0.8333, 0.2559], ["H", 0.6667, 0.6667, 0.2559], ["H", 0.6667, 0.1667, 0.2559], ["H", 0.8333, 0.5, 0.2559], ["H", 0.0, 0.8333, 0.2559], ["H", 1.0, 0.3333, 0.2559], ["O", 0.6409, 0.6456, 0.6586], ["Nb", 0.1478, 0.6992, 0.7059], ["O", 0.379, 0.4768, 0.7553], ["O", 0.5491, 0.83, 0.6736], ["O", 0.7653, 0.925, 0.9104], ["O", 0.3206, 0.7869, 0.9193], ["Be", 0.5673, 0.061, 0.7042], ["Be", 0.4525, 0.8283, 0.7395], ["O", 0.1722, 0.5631, 0.679], ["Be", 0.0397, 0.8319, 0.6398], ["O", 0.318, 0.8994, 0.8533], ["O", 0.3933, 0.2975, 0.9158], ["O", 0.3488, 0.14, 0.6359], ["O", 0.4726, 0.9652, 0.6347], ["O", 0.0072, 0.518, 0.9623], ["O", 0.135, 0.9277, 0.8237], ["O", 0.7521, 0.6058, 0.7062], ["O", 0.0099, 0.6877, 0.683], ["O", 0.1819, 0.4784, 0.7927], ["O", 0.8158, 0.8511, 0.7389], ["O", 0.8205, 0.4436, 0.7313], ["O", 0.1396, 0.1783, 0.81], ["O", 0.9982, 0.4997, 0.6364], ["Be", 0.8558, 0.9343, 0.7107], ["O", 0.6068, 0.725, 0.8125], ["O", 0.2924, 0.2325, 0.7264], ["Be", 0.3963, 0.7904, 0.9477], ["O", 0.4719, 0.3288, 0.7837], ["Nb", 0.7432, 0.9131, 0.8072], ["Be", 0.3087, 0.8335, 0.6444], ["O", 0.6924, 0.8299, 0.9638], ["O", 0.6701, 0.1539, 0.679], ["O", 0.247, 0.4764, 0.9216], ["O", 0.3703, 0.4685, 0.8255], ["O", 0.9806, 0.4041, 0.9073], ["O", 0.0002, 0.3544, 0.8305], ["O", 0.4142, 0.0655, 0.8091], ["Be", 0.7074, 0.4445, 0.8677], ["O", 0.0142, 0.6652, 0.9173], ["O", 0.1905, 0.6175, 0.8716], ["Nb", 0.8015, 0.806, 0.9372], ["Be", 0.4973, 0.4669, 0.7709], ["O", 0.3815, 0.4992, 0.6764], ["Be", 0.0632, 0.8196, 0.901], ["O", 0.7039, 0.319, 0.8182], ["O", 0.4419, 0.5002, 0.8801], ["O", 0.007, 0.6354, 0.8206], ["Be", 0.7539, 0.6973, 0.6812], ["O", 0.4296, 0.428, 0.6317], ["Be", 0.5184, 0.4935, 0.66], ["O", 0.5281, 0.3612, 0.6748], ["O", 0.8609, 0.1922, 0.633], ["Be", 0.0046, 0.6766, 0.9505], ["O", 0.8065, 0.8556, 0.6829], ["Be", 0.2962, 0.9566, 0.6953], ["O", 0.1459, 0.8099, 0.9612], ["Be", 0.2898, 0.9706, 0.8277], ["O", 0.6559, 0.281, 0.6328], ["Nb", 0.5129, 0.2045, 0.6606], ["O", 0.5504, 0.9625, 0.8884], ["Be", 0.7996, 0.3133, 0.75], ["O", 0.4234, 0.9311, 0.9606], ["Nb", 0.3654, 0.8105, 0.8792], ["O", 0.6495, 0.5806, 0.7687], ["Be", 0.1946, 0.0845, 0.6495], ["O", 0.456, 0.4776, 0.96], ["O", 0.8831, 0.2197, 0.9603], ["O", 0.0553, 0.9803, 0.6337], ["O", 0.8543, 0.4625, 0.8609], ["O", 0.4782, 0.7415, 0.8634], ["Be", 0.0707, 0.0119, 0.8112], ["O", 0.6393, 0.1989, 0.7619], ["Nb", 0.1376, 0.0468, 0.935], ["Be", 0.1502, 0.5258, 0.6454], ["O", 0.6986, 0.9958, 0.7795], ["O", 0.038, 0.754, 0.8699], ["O", 0.1391, 0.3558, 0.734], ["Nb", 0.8475, 0.2927, 0.6631], ["Nb", 0.3766, 0.6634, 0.679], ["O", 0.4453, 0.0877, 0.6952], ["Be", 0.6827, 0.8079, 0.6601], ["O", 0.682, 0.8896, 0.6321], ["O", 0.2242, 0.8696, 0.7232], ["Nb", 0.0144, 0.5689, 0.8841], ["O", 0.3115, 0.6819, 0.6359], ["Be", 0.9774, 0.2492, 0.7231], ["O", 0.9587, 0.292, 0.6901], ["Be", 0.2687, 0.3459, 0.7394], ["Nb", 0.5516, 0.2249, 0.7931], ["Nb", 0.5756, 0.4293, 0.9303], ["O", 0.9821, 0.0888, 0.7131], ["O", 0.2715, 0.1245, 0.9633], ["O", 0.9799, 0.9796, 0.9617], ["Nb", 0.2537, 0.5583, 0.7586], ["O", 0.9149, 0.9309, 0.8024], ["Nb", 0.1609, 0.1434, 0.6995], ["Be", 0.7902, 0.4868, 0.7029], ["O", 0.663, 0.4113, 0.8987], ["Be", 0.0557, 0.7773, 0.8372], ["O", 0.9733, 0.8795, 0.9142], ["O", 0.7567, 0.0064, 0.8428], ["O", 0.3838, 0.7411, 0.7673], ["Be", 0.9288, 0.5832, 0.6551], ["O", 0.9007, 0.4238, 0.7774], ["O", 0.1774, 0.8322, 0.6319], ["O", 0.6691, 0.6314, 0.9236], ["Be", 0.3287, 0.5069, 0.9532], ["O", 0.1777, 0.4075, 0.6333], ["O", 0.6403, 0.3647, 0.9597], ["Nb", 0.0264, 0.376, 0.9438], ["O", 0.2194, 0.9512, 0.9147], ["O", 0.7041, 0.7482, 0.866], ["O", 0.954, 0.6871, 0.7574], ["Be", 0.577, 0.9228, 0.6465], ["Be", 0.2769, 0.8863, 0.9392], ["O", 0.9016, 0.6871, 0.6352], ["O", 0.3032, 0.8301, 0.6779], ["O", 0.3631, 0.6583, 0.9636], ["Be", 0.9482, 0.5415, 0.7527], ["Nb", 0.5488, 0.5942, 0.8457], ["O", 0.1768, 0.3813, 0.9667], ["O", 0.1217, 0.1859, 0.9164], ["Nb", 0.279, 0.3626, 0.8976], ["O", 0.3615, 0.6961, 0.7179], ["O", 0.5689, 0.9733, 0.7295], ["O", 0.8164, 0.4494, 0.6731], ["Nb", 0.6747, 0.8991, 0.8762], ["O", 0.2035, 0.2292, 0.6637], ["O", 0.1029, 0.5809, 0.7404], ["O", 0.1749, 0.3091, 0.8636], ["Be", 0.6936, 0.0789, 0.7516], ["Nb", 0.9068, 0.4442, 0.8169], ["O", 0.8397, 0.2026, 0.74], ["O", 0.8682, 0.6864, 0.9611], ["Nb", 0.7943, 0.6778, 0.7446], ["Be", 0.2888, 0.3855, 0.6497], ["O", 0.1853, 0.0051, 0.6819], ["Nb", 0.1754, 0.3463, 0.8239], ["O", 0.6362, 0.4926, 0.8455]]}, "definitions": "The barrier for holes is the channel's valence edge less the insulator's, and that for electrons is the insulator's conduction edge less the channel's. By our own rule, the glass's valence edge passes over one filled level for every 20 anions, which in oxides usually puts it 0.2 to 0.7 eV under the highest, and with nitrogen can put it further. Its conduction edge passes over up to as many empty levels that are spread over fewer than ten atoms.", "run_times": ["r²SCAN and HSE06 on the channel's crystal (4 atoms): 11 s on 16 vCPUs (Intel Xeon).", "melt, quench and vibrations of the glass with PET-MAD, 6 runs (117 atoms): 2,895 to 3,634 s each on 4 vCPUs (AMD EPYC).", "r²SCAN relaxation of the glass in the DFT code, 6 runs (117 atoms): 125 to 491 s each on 16 vCPUs (AMD EPYC).", "levels of the glass in the DFT code, once with HSE06 and twice with dielectric-dependent PBE0, 6 runs (117 atoms): 231 to 994 s each on 16 vCPUs (AMD EPYC, Intel Xeon).", "melt and quench of the insulator on the channel with PET-MAD, 10 runs (307 atoms): 1,601 to 3,157 s each on 16 vCPUs (AMD EPYC).", "r²SCAN relaxation of the stack in the DFT code, 10 runs (397 atoms): 401 to 808 s each on 16 vCPUs (AMD EPYC)."]}